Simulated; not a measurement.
{"formula": "Y4Se5S", "space_group": "C2/m", "property": "refractive index and optical absorption", "method": {"name": "r²SCAN+rVV10 by independent particles, moved to HSE06's gap, without excitons, local fields, phonons or spin–orbit coupling", "program": "dft", "known_error": "In our tests on 54 crystals with direct gaps over 1.2 eV, it missed the refractive index measured below the gap by 3% on average, while Abbe numbers were about a quarter too high, and absorption near the edge was often only half the measured."}, "caution": "Some of these results are doubtful; see the notes after them.", "structure": {"cell": {"a": 17.724, "b": 4.054, "c": 8.066, "beta": 106.71}, "sites": [["Y", "4i", 0.1785, 0, 0.6216], ["Y", "4i", 0.4958, 0, 0.2426], ["Se", "2a", 0, 0, 0], ["Se", "4i", 0.3355, 0, 0.1547], ["Se", "4i", 0.3389, 0, 0.6412], ["S", "2c", 0, 0, 0.5]], "relaxed_in": "r²SCAN+rVV10", "starting_structure": "a calculated one from the Alexandria database"}, "values": {"refractive_index_at_long_wavelengths": 2.53, "electronic_permittivity": 6.39, "refractive_index_at_589_nm": 2.75, "refractive_index_at_589_nm_by_polarisation": {"nearly perpendicular to the ab plane": 2.67, "along b": 2.75, "at 3° from a": 2.81}, "birefringence_at_long_wavelengths": 0.119, "birefringence_at_589_nm": 0.143, "abbe_number": null, "onset_of_direct_absorption_at_1_per_μm_eV": 2.87, "onset_above_band_gap_eV": 1.98, "onset_of_direct_absorption_at_10_per_μm_eV": 3.17, "direct_absorption_at_589_nm_per_μm": 0.19, "efficiency_of_an_ideal_solar_cell_0.5_μm_thick_by_direct_absorption_percent": 3.6}, "ground_state": {"method": "r²SCAN+rVV10", "program": "dft", "energy_above_hull_meV_per_atom": 93, "magnetic_order": "none"}, "notes_on_the_results": {"notes": ["Every transition is moved up by 0.46 eV, which makes the least direct gap 0.99 eV, as in HSE06. The band gap in HSE06 is 0.88 eV, and without phonons nothing is absorbed between the two.", "The transition across r²SCAN+rVV10's least direct gap, at Γ, is forbidden or nearly so: its Kane energy 2|p|²/m is under 0.01 eV. The first transition at that point whose mean Kane energy is 1 eV or more lies 1.92 eV higher.", "Direct absorption that is under 1 per μm, but can still matter in a thick piece, begins at the least direct gap of 0.99 eV.", "The polarisations' onsets lie close together: their spread, from where one reaches 1 per μm to where all do, is 0.05 eV.", "Up to 8 eV, the mean ε₂, smoothed by 0.1 eV, has peaks of 8.9 at 3.8 eV and 7.2 at 6.7 eV.", "Light of 589 nm lies above the direct gap, so the index there is the real part of a complex one, which we haven't tested and which can change fast with the wavelength. The mean index rises by 0.2201 from 656 to 486 nm, for an Abbe number of 7.9, which doesn't count, since the crystal absorbs at or near those wavelengths.", "Sunlight (AM1.5G) offers 52.1 mA/cm² above the band gap of 0.88 eV, of which a film 500 nm thick on a mirror, with no reflection at its front, absorbs 7.2 by direct transitions. With only the radiative loss of a perfect absorber with that gap, a film's efficiency would be 3.6%.", "The onsets share the error of HSE06's gap. In our tests on 27 semiconductors to which it gave under 1 eV, HSE06 missed the measured gap by 0.2 eV on average.", "The remaining notes are on the crystal's structure and ground state.", "In r²SCAN+rVV10, a gap as narrow as this crystal's is often half the real one, or less."]}, "run_times": {"this_property": ["HSE06 single point with band energies (10 atoms, 80 k-points, bands at 2 k-points): 30 s on 16 vCPUs (AMD EPYC).", "r²SCAN+rVV10 single point with independent-particle optics (10 atoms, 135 k-points, 135 bands, k·p interpolation between the k-points): 81 s on 4 vCPUs (AMD EPYC).", "r²SCAN+rVV10 single point with independent-particle optics (10 atoms, 135 k-points, 1 k-point for the optics, 36 empty bands): 18 s on 16 vCPUs (AMD EPYC).", "Together these used 18 vCPU-minutes."]}}